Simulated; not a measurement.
{"formula": "Hf2CAs", "space_group": "P6_3/mmc", "property": "Bader charges", "method": {"name": "r²SCAN, with Bader's analysis of the density", "program": "our DFT code", "known_error": "In our tests on over 100 crystals, our DFT code's and VASP's mean charges of an element differed by 0.01 e in the median, and by about 0.3 e at most, in perchlorates, where our DFT code's match a calculation with all the electrons."}, "notes": ["A Bader charge is not an oxidation state: in a salt it's usually smaller, and in an alloy it also counts how the atoms share the space.", "Our own script averages the atoms' charges, and gives any maximum of the density on a bond between two like atoms of a non-metal or metalloid to those atoms.", "Electrons between the atoms, as in an electride, count as an atom's unless the density has a maximum there.", "The values leave out spin–orbit coupling."], "structure": {"cell": {"a": 3.449, "c": 12.3}, "sites": [["Hf", "4f", "1/3", "2/3", 0.6002], ["C", "2a", 0, 0, 0], ["As", "2c", "1/3", "2/3", 0.25]], "relaxed_in": "r²SCAN", "starting_structure": "a calculated one, made by putting other elements into a structure from the Materials Project or the Crystallography Open Database and relaxing it with the learned potential PET-OMat"}, "values": {"mean_charges_e": {"Hf": 1.86, "C": -2.22, "As": -1.5}, "mean_basin_volumes_Å3": {"Hf": 12.6, "C": 15.2, "As": 23.1}}, "ground_state": {"method": "r²SCAN", "program": "our DFT code", "energy_above_hull_meV_per_atom": 20, "magnetic_order": "none"}, "run_times": {"this_property": ["Our DFT code, r²SCAN single point with Bader charges (8 atoms, 784 k-points): 27 s on 4 vCPUs (AMD EPYC)."]}}